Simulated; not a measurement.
{"reaction": "AlMe2Cl(PMe3) → AlMe2Cl + PMe3", "what": "Loss of PMe3 from chlorodimethyl(trimethylphosphine)aluminium as a neutral molecule, in the gas", "ligands": {"Me": "methyl", "PMe3": "trimethylphosphine"}, "about": "Each species is calculated as one uncharged molecule in vacuum, in its lowest form found, whatever its form in a real solid, liquid or vapour. Molecules are chosen to fill series, and some have never been made.", "series": ["Loss of L from AlMe2ClL as a neutral molecule, in the gas"], "method": {"program": "The DFT code, in Gaussian basis sets, with all electrons and scalar relativity (X2C).", "structures": "Shapes, conformers and spins were searched with the learned potential OrbMol-v2. The lowest few of each spin were then relaxed in PBE0-D3(BJ), which also gave the harmonic vibrations. That used x2c-TZVPPall on C and H, and the energies' basis on other atoms.", "energies": "Single points on those structures, each with a search for lower electronic states, in x2c-TZVPPall (quadruple zeta from K on) with added diffuse functions, and with no counterpoise correction. Open shells are unrestricted, and so is a singlet where that lowers it. Each species has the spin that is lowest in ωB97M-V, which is the main method. ωB97M(2) is a double hybrid.", "CCSD(T)": "On restricted Hartree–Fock orbitals, in x2c-TZVPPall, plus MP2's change on going to x2c-QZVPPall with added diffuse functions. Hf to Hg instead have cc-pwCVTZ-PP and cc-pwCVQZ-PP, with core potentials. The valence is correlated, with any shells just under it, and the rest is frozen. It isn't extrapolated to a complete basis.", "thermal_terms": "An ideal gas at 1 bar, of rigid rotors with PBE0-D3(BJ)'s unscaled harmonic vibrations. The entropy of modes under about 100 cm⁻¹ is damped by Grimme's formula. Only one conformer counts, so entropies and free energies of floppy molecules are rough. All the methods share these terms, and the spin–orbit shift.", "charges_and_bond_orders": "Intrinsic charges and spin populations come from the DFT code's own form of intrinsic atomic orbitals, and bond orders are Wiberg–Mayer indices in similar orbitals.", "spin_orbit_coupling": "Only degenerate radicals' first-order lowering is counted, from their PBE0 orbitals, or for a free atom from the DFT code's built-in PBE atom."}, "check_against_measurements": "On 25 measured binding enthalpies of neutral ligands (mostly CO on transition metals, and amines and ethers on group 13), ωB97M-V is off by a mean of 13 kJ/mol (12%), and misses the marks that were set beforehand. Its changes between like molecules are 52% off, and 23 of the 27 clear ones have the right sign. The other methods' mean errors are PBE0-D3(BJ) 14% (a miss), r²SCAN-D4 17% (a miss), ωB97M(2) 27% (a miss), CCSD(T) 9.9% on 18. CCSD(T)'s leaves out 2 cases with a free Cu atom or opposed spins, withheld by a rule made after this check showed that such values can be far off.", "check_of_the_search": "Of 139 random reactions that were searched again, with 2.5 times the effort and other random starts, 0 of 263 species and 2 of 32 saddles came out over 4 kJ/mol lower. The largest fall in a barrier was 41 kJ/mol (13%). The reaction enthalpies moved by a mean of 0.1 kJ/mol (0.04%). That leaves out 1 whose repeat hadn't ended.", "products_less_reactants": {"enthalpy_at_298_K_kJ_per_mol": {"ωB97M-V": 100.7, "PBE0-D3(BJ)": 115.0, "r²SCAN-D4": 110.2, "ωB97M(2)": 101.3, "CCSD(T)": 101.8}, "agreement": "The 5 values agree on its sign. They span 14 kJ/mol, or 14% of ωB97M-V's.", "its_parts_kJ_per_mol": {"ωB97M-V electronic energy": 107.3, "spin–orbit shift": 0.0, "PBE0-D3(BJ) zero-point energy": -5.9, "heating to 298 K": -0.7}, "PBE0-D3(BJ)_entropy_at_298_K_J_per_mol_K": 163, "ωB97M-V_Gibbs_energy_at_1_bar_kJ_per_mol": {"298 K": 52, "500 K": 18, "700 K": -15}, "D3(BJ)_dispersion's_part_of_PBE0's_value_kJ_per_mol": 21.0}, "the_broken_bond_in_PBE0-D3(BJ)": {"ligand": "PMe3", "distances_Å": {"Al–P": 2.462}, "bond_order": 0.58, "relaxed_force_constant_N_per_m": 88, "ligand's_intrinsic_charge_e": 0.4, "ligand's_Bader_charge_e": 0.05, "electronic_energy_to_part_the_unrelaxed_fragments_kJ_per_mol": 158, "their_relaxation_afterwards_kJ_per_mol": {"the rest": -26, "the ligand": -11}}, "ceilings_on_the_rate": {"method": "A rough ceiling, as no path was searched: the equilibrium constant, times the rate at which the two products would rejoin if every collision of hard spheres 5 Å across did so, and at most kT/h. A barrier to rejoining, a change of spin or the need to line up makes the real rate lower, perhaps by powers of ten. It's the forward rate alone, in the high-pressure limit, so a small molecule at a reactor's pressure can be far slower, and a surface far faster. The rates aren't checked against measurements, and an error of 10 kJ/mol changes one 8-fold at 300 °C. The methods share their entropies, whose error can be tenfold too, and isn't in the spread.", "200 °C": {"log10_of_the_rate_per_s": {"ωB97M-V": 7.3, "PBE0-D3(BJ)": 5.7, "r²SCAN-D4": 6.2, "ωB97M(2)": 7.2, "CCSD(T)": 7.2}, "spread_across_methods_in_powers_of_ten": 1.6, "in_ωB97M-V": {"set_by": "the products' parting", "ΔH_kJ_per_mol": 98, "log10_of_the_prefactor_of_exp(−ΔH/RT)_per_s": 18.1}}, "300 °C": {"log10_of_the_rate_per_s": {"ωB97M-V": 9.2, "PBE0-D3(BJ)": 7.9, "r²SCAN-D4": 8.3, "ωB97M(2)": 9.1, "CCSD(T)": 9.1}, "spread_across_methods_in_powers_of_ten": 1.3, "in_ωB97M-V": {"set_by": "the products' parting", "ΔH_kJ_per_mol": 97, "log10_of_the_prefactor_of_exp(−ΔH/RT)_per_s": 18.0}}, "400 °C": {"log10_of_the_rate_per_s": {"ωB97M-V": 10.5, "PBE0-D3(BJ)": 9.4, "r²SCAN-D4": 9.8, "ωB97M(2)": 10.5, "CCSD(T)": 10.4}, "spread_across_methods_in_powers_of_ten": 1.1, "in_ωB97M-V": {"set_by": "the products' parting", "ΔH_kJ_per_mol": 95, "log10_of_the_prefactor_of_exp(−ΔH/RT)_per_s": 17.9}}}, "species": [{"species": "AlMe2Cl(PMe3)", "name": "chlorodimethyl(trimethylphosphine)aluminium", "formula": "C5H15AlClP", "spin": "singlet", "starts_relaxed": {"by the learned potential": 40, "by DFT, until clearly higher": 2}, "in_PBE0-D3(BJ)": {"bonds_to_the_centre": [{"ligand": "Me", "count": 2, "distances_Å": {"Al–C": 1.964}, "bond_order": 0.79, "relaxed_force_constant_N_per_m": 218, "ligand's_intrinsic_charge_e": -0.41}, {"ligand": "Cl", "count": 1, "distances_Å": {"Al–Cl": 2.18}, "bond_order": 0.77, "relaxed_force_constant_N_per_m": 172, "ligand's_intrinsic_charge_e": -0.47}, {"ligand": "PMe3", "count": 1, "distances_Å": {"Al–P": 2.462}, "bond_order": 0.58, "relaxed_force_constant_N_per_m": 88, "ligand's_intrinsic_charge_e": 0.4}], "angles_degrees": {"C–Al–C": [122], "C–Al–Cl": [114], "C–Al–P": [105], "Cl–Al–P": [93]}, "centre's_charge_e": {"intrinsic": 0.89, "Bader": 2.33}, "dipole_moment_D": 6.23, "highest_filled_level_eV": -7.0, "orbital_gap_eV": 6.46, "zero_point_energy_kJ_per_mol": 491.2, "entropy_at_298_K_J_per_mol_K": 503, "strongest_harmonic_infrared_bands_[cm⁻¹,km/mol]": [[675, 73], [690, 143], [723, 106], [983, 57], [1212, 60]], "atoms_Å": "Al 0.000 0.000 0.000; C -0.167 -0.667 -1.840; H 0.230 0.043 -2.573; H -1.218 -0.833 -2.096; H 0.348 -1.621 -1.986; C -0.624 1.793 0.503; H -0.357 2.054 1.531; H -0.219 2.569 -0.155; H -1.715 1.858 0.434; Cl -0.356 -1.521 1.520; C 2.788 0.434 2.167; P 2.423 0.043 0.434; C 3.448 1.199 -0.524; C 3.184 -1.581 0.162; H 2.234 -0.262 2.799; H 2.444 1.444 2.389; H 3.856 0.358 2.379; H 3.099 2.218 -0.350; H 3.344 0.979 -1.587; H 4.500 1.127 -0.243; H 4.237 -1.584 0.450; H 3.094 -1.849 -0.891; H 2.637 -2.318 0.751"}}, {"species": "AlMe2Cl", "name": "chlorodimethylaluminium (DMAC)", "formula": "C2H6AlCl", "spin": "singlet", "starts_relaxed": {"by the learned potential": 16, "by DFT, until clearly higher": 1}, "in_PBE0-D3(BJ)": {"bonds_to_the_centre": [{"ligand": "Me", "count": 2, "distances_Å": {"Al–C": 1.941}, "bond_order": 0.83, "relaxed_force_constant_N_per_m": 238, "ligand's_intrinsic_charge_e": -0.37}, {"ligand": "Cl", "count": 1, "distances_Å": {"Al–Cl": 2.114}, "bond_order": 0.94, "relaxed_force_constant_N_per_m": 235, "ligand's_intrinsic_charge_e": -0.39}], "angles_degrees": {"C–Al–C": [128], "C–Al–Cl": [116]}, "centre's_charge_e": {"intrinsic": 1.14, "Bader": 2.31}, "dipole_moment_D": 2.12, "highest_filled_level_eV": -7.92, "orbital_gap_eV": 7.22, "zero_point_energy_kJ_per_mol": 189.9, "entropy_at_298_K_J_per_mol_K": 350, "strongest_harmonic_infrared_bands_[cm⁻¹,km/mol]": [[454, 36], [693, 64], [722, 99], [748, 165], [1220, 48]], "atoms_Å": "Al 0.000 0.000 0.000; C -1.931 0.052 -0.186; H -2.400 -0.671 0.487; H -2.225 -0.234 -1.200; H -2.353 1.036 0.026; C 1.180 1.457 0.505; H 0.649 2.398 0.658; H 1.944 1.617 -0.261; H 1.714 1.215 1.428; Cl 0.928 -1.859 -0.391"}}, {"species": "PMe3", "name": "trimethylphosphine", "formula": "C3H9P", "smiles": "CP(C)C", "spin": "singlet"}], "run_times": ["search over shapes, conformers and spins, with the learned potential OrbMol-v2, 3 runs (10 to 23 atoms): 17 to 147 s each on 4 vCPUs (AMD EPYC, Intel Xeon).", "PBE0-D3(BJ) relaxations and vibrations, in the DFT code (23 atoms): 220 s on 8 vCPUs (AMD EPYC).", "single points in four functionals, with PBE0's charges and bond orders, in the DFT code (23 atoms): 182 s on 8 vCPUs (AMD EPYC).", "PBE0-D3(BJ) relaxations and vibrations, in the DFT code, 2 runs (10 to 13 atoms): 23 to 24 s each on 4 vCPUs (AMD EPYC).", "single points in four functionals, with PBE0's charges and bond orders, in the DFT code, 2 runs (10 to 13 atoms): 35 to 56 s each on 4 vCPUs (AMD EPYC).", "CCSD(T) in a triple-zeta basis, and MP2 in a quadruple-zeta one, in the DFT code (23 atoms): 334 s on 32 vCPUs (AMD EPYC).", "CCSD(T) in a triple-zeta basis, and MP2 in a quadruple-zeta one, in the DFT code (10 atoms): 15 s on 8 vCPUs (AMD EPYC).", "CCSD(T) in a triple-zeta basis, and MP2 in a quadruple-zeta one, in the DFT code (13 atoms): 18 s on 16 vCPUs (AMD EPYC).", "PBE0-D3(BJ) single points of the two unrelaxed fragments, in the DFT code (10 atoms): 9 s on 8 vCPUs (AMD EPYC)."]}